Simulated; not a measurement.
{"formula": "IrCuGa3", "space_group": "C2/m", "property": "optical response and colour of a metal", "method": {"name": "r²SCAN", "program": "dft", "known_error": "In our tests on 21 metals, its reflectance near 633 nm missed the measured one by 4 percentage points in the median, but by 19 to 28 in copper, TiN and AuAl₂, and in an earlier test by 38 in VN."}, "notes": ["The spectrum is that of independent particles, without local fields or spin–orbit coupling. The free electrons' damping isn't calculated, but taken as 0.1 eV. The transitions between bands are smeared by 0.1 eV, and their lifetimes, which would smooth peaks and dips, are left out.", "A reflectance is a flat surface's at normal incidence, and the colour is that of its mirror reflection in daylight. They and ε are means over polarisations. The film is free-standing and has that mean ε, and the sunlight is AM1.5G. The sphere is far smaller than the wavelength, and a value for a range is a mean over photon energy.", "r²SCAN puts the filled d bands of Cu too high, so any transitions from them begin too low, in a true metal by some tenths of an eV.", "The lowest plasmon is taken as the first energy at which ε₁ rises through zero with an ε₂ under 2, or under 5 if that zero is sharp. The strongest peak of energy loss can lie far higher. Over 8 eV ε₁ often grazes zero, so the plasmon can be many eV wide, and another zero could have counted. Its energy hasn't been tested against measurement."], "structure": {"cell": {"a": 12.254, "b": 4.238, "c": 7.201, "beta": 124.46}, "sites": [["Ir", "4i", 0.1727, 0, 0.3374], ["Cu", "4i", 0.3191, 0, 0.1527], ["Ga", "4i", 0.0718, 0, 0.9083], ["Ga", "4i", 0.2602, 0, 0.7581], ["Ga", "4i", 0.4337, 0, 0.6052]], "relaxed_in": "r²SCAN", "starting_structure": "a calculated one from the Alexandria database"}, "values": {"unscreened_plasma_energy_of_free_electrons_eV": 4.45, "least_unscreened_plasma_energy_over_polarisations_eV": 3.6, "polarisation_of_plasmon_and_onset": "in the direction in which the crystal conducts best", "lowest_plasmon_eV": 15.27, "interband_onset_eV": null, "reflectance_percent": {"450 nm": 47, "550 nm": 47, "633 nm": 50, "650 nm": 49}, "permittivity_at_633_nm": {"ε1": 4.1, "ε2": 19}, "interband_ε2": {"0.5 eV": 44, "0.75 eV": 33, "1 eV": 27, "1.25 eV": 23, "1.5 eV": 18, "2 eV": 18, "3 eV": 15, "5 eV": 10}, "colour_CIELAB": {"L*": 75, "a*": 2, "b*": 1, "C*": 2}, "sunlight_absorbed_by_an_opaque_piece_percent": 46, "daylight_through_a_10_nm_film_percent": 26, "width_of_hyperbolic_range_eV": 0.0, "absorption_of_a_small_sphere_in_water_um2_per_um3": {"400 to 700 nm": 14, "700 to 1350 nm": 6.4}, "mean_interband_ε2_from_800_to_2500_nm": 28}, "ground_state": {"method": "r²SCAN", "program": "dft", "energy_above_hull_meV_per_atom": 58, "magnetic_order": "none"}, "notes_on_the_results": {"notes": ["The free electrons' plasma energy is 4.45 eV (5.2 along b, 4.4 at 27° from a and 3.6 at 62° from c). The plasmon is given for light polarised in the direction in which the crystal conducts best. That polarisation's ε₁ first rises through zero at 1.55 eV, but with an ε₂ of 17 that is too damped to count as a plasmon. The lowest zero that is sharp, or has little loss, is the plasmon at 15.27 eV.", "For light polarised in the direction in which the crystal conducts best, the ε₂ of the transitions between bands is already over 1 at 0.3 eV, the lowest energy that is looked at, so no onset is given. A clear window, in which it stays under 1 just above the plasmon, is looked for only where the plasmon lies under 5 eV.", "At 633 nm, depending on the polarisation, the reflectance runs from 49 to 52%, a contrast of 3 points.", "The absorption of a small sphere of it in water has no strong, clear peak between 0.5 and 5 eV, but rises to 50 μm² per μm³ by 5 eV. The sphere's plasmon needs ε₁ near −3.5 and a small ε₂.", "From 0.83 eV to 1.72 eV, ε₁ is negative for one polarisation and positive for another, and that is the widest of several such stretches. But to count as hyperbolic it has to be larger in size than ε₂ in both, and no such range is 0.05 eV wide. Within that stretch it comes nearest at 1.51 eV, where ε is −5.8 + 20i at 6° from c and 5.5 + 19i nearly perpendicular to the bc plane."]}, "run_times": {"this_property": ["r²SCAN single point with independent-particle optics (10 atoms, 360 k-points, 133 bands, k·p interpolation between the k-points): 2.9 min on 4 vCPUs (AMD EPYC)."]}}